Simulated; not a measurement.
{"formula": "CaGa2P2", "space_group": "P6_3/mmc", "property": "point defect", "of": {"defect": "P vacancy"}, "method": {"name": "DD-RSH-CAM supercell at one k-point, with the atoms held where r²SCAN left them after a search in PBEsol, and corrected for its size", "program": "VASP 6.6.1, with our DFT code for the band gap and the permittivities, and pydefect 0.10.1 for the correction", "known_error": "This sort of defect wasn't checked systematically, but donors' levels deeper than 0.1 eV were 0.4 eV from measured ones on average, and anion vacancies' 0.2 eV."}, "notes": ["Charges from +3 to −3 were calculated, in a supercell of 70 atoms whose images lie 10.2 Å apart. There, at one mean-value k-point, away from Γ, VASP relaxed 16 defect structures with PBEsol, and then, with r²SCAN, the best at each charge that the defect held. A relaxation stops, often at its first step in the second functional, once it is predicted to gain under 4 meV more in the first or 8 meV in the second, and that gain is counted. One that runs out of steps may have up to 50 meV left. The size correction (after Kumagai and Oba) uses a static permittivity of 15.1 to 18.1 by axis."], "caution": "The crystal's structure or ground state is in some doubt; see the notes after the results.", "values": {"host_band_gap_eV": 0.75}, "structure": {"cell": {"a": 3.84, "c": 16.398}, "sites": [["Ca", "2a", 0, 0, 0], ["Ga", "4f", "1/3", "2/3", 0.1754], ["P", "4f", "1/3", "2/3", 0.6155]], "relaxed_in": "r²SCAN", "starting_structure": "a calculated one from the Materials Project"}, "ground_state": {"method": "r²SCAN", "program": "our DFT code", "energy_above_hull_meV_per_atom": 0, "magnetic_order": "none"}, "notes_on_the_results": {"notes": ["VASP then ran DD-RSH-CAM on five of the defect's structures and on the perfect cell, with the atoms held. Those are the states that were stable in r²SCAN or might become so, and the hybrid hasn't tested any other charge. The valence-band top is the perfect cell's highest level, moved by r²SCAN's step from its k-point to the true top, and the gap of 0.8 eV is DD-RSH-CAM's by our DFT code. DD-RSH-CAM's share of exact exchange falls from 100% at short range to 10% at long range, which is the inverse of the crystal's electronic permittivity, and is half way between at 0.4 Å.", "As the Fermi level rises through the gap, the defect's charge seems to go from 0 to −1, then −3. (0/−1) isn't settled, and came out 0.10 eV above the valence-band top and 0.66 eV below the conduction-band bottom. (−1/−3) isn't settled: at a charge of −2, its hole might trap itself in so polar a crystal, and no distortion that would trap it was calculated. Whatever that state's energy, the charges −1 and −3 cross 0.71 eV above the valence-band top and 0.04 eV below the conduction-band bottom. The charge of −1 may not be stable at all, since the state at a charge of −2 may lie lower. No positive state was found to be stable in the gap (though the crossing (+1/0) lies only 0.04 eV inside the valence band).", "Counting from the valence-band top, the study from r²SCAN's energies, in HSE06's gap of 0.8 eV, has (0/−1) at 0.06 eV; (−1/−3) unsettled at 0.59 eV. That puts (0/−1) 0.70 eV below HSE06's conduction-band bottom. Not all of that study's levels are settled.", "At a charge of 0, with one unpaired electron and 32% of the atoms' spin on one Ga, its 3 nearest Ga (at first 2.43 Å away) move about 0.25 Å inwards, and its 3 nearest Ca (at first 2.92 Å away) move about 0.05 Å outwards. At a charge of −1, its 3 nearest Ga (at first 2.43 Å away) move about 0.4 Å inwards, and its 3 nearest Ca (at first 2.92 Å away) move by under 0.05 Å on average. At a charge of −3, its 3 nearest Ga (at first 2.43 Å away) move about 0.5 Å inwards, and its 3 nearest Ca (at first 2.92 Å away) move about 0.1 Å inwards.", "The remaining notes are on the crystal's structure and ground state.", "In r²SCAN, a gap as narrow as this crystal's is often half the real one, or less."]}, "run_times": {"this_property": ["Our DFT code, r²SCAN DFPT permittivity and Born charges with their ground state (10 atoms, 128 k-points, 784-point k-mesh for the density and further k-points of its own for the field's response): 44 s on 16 vCPUs (AMD EPYC).", "Our DFT code, RPA@r²SCAN dielectric matrix at one q-point with its ground state (10 atoms, 4 k-points, 874 empty bands, 150 eV screening cutoff): 6 s on 16 vCPUs (AMD EPYC).", "Our DFT code, DD-RSH-CAM single point (10 atoms, 98 k-points): 41 s on 16 vCPUs (Intel Xeon).", "Our DFT code, DD-RSH-CAM's screened stand-in single point with band energies (10 atoms, 98 k-points, bands at 1 k-point): 62 s on 16 vCPUs (Intel Xeon).", "Our DFT code, r²SCAN single point (10 atoms, 72 k-points): 7 s on 4 vCPUs (Intel Xeon Platinum 8488C).", "Our DFT code, HSE06 single point with band energies (10 atoms, 98 k-points, bands at 1 k-point): 38 s on 16 vCPUs (Intel Xeon).", "Our DFT code, r²SCAN single point with band energies (10 atoms, 128 k-points, bands at 4 k-points): 11 s on 4 vCPUs (Intel Xeon Platinum 8259CL).", "Our DFT code, r²SCAN DFPT Γ-point phonons, permittivity and Born charges with their ground state (10 atoms, 128 k-points, 784-point k-mesh for the density and further k-points of its own for the field's response): 45 s on 16 vCPUs (AMD EPYC).", "pydefect, finite-size charge corrections, 35 runs: 2 to 4 s each on 4 vCPUs, summing to 98 s.", "Its runs, timed or not, include those on the perfect crystal, and the semilocal search for the defect's structures."]}}